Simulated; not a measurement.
{"formula": "Pd(AsF6)2", "space_group": "P-1", "property": "relaxed structure and formation energy", "method": {"name": "r²SCAN+rVV10", "program": "dft", "known_error": "On crystals of molecules or chains in our tests, it missed measured formation enthalpies by 0.07 eV per atom and volumes by 3% on average; but in 131 F-rich crystals, r²SCAN+rVV10, mostly without a U, made every volume smaller than the measured one, by 6% on average. Its competing phases and elements may have used one too. Put on one zero, their energies agreed within 0.13 meV per atom in nine of ten, but about one magnetic run in fifty ended in another state."}, "notes": ["The hull is built from a list of measured and predicted phases of these elements, in the same method. Most of those were relaxed by a learned potential and then loosely by DFT, which in a few left the potential's cell as it was.", "In our tests the cohesive energies of 22 transition metals missed by 0.4 eV per atom on average, and a compound carries its elements' errors in proportion.", "A label such as F1 counts that element's sites, in the structure's order.", "A crystal with this formula and space group has been made, but this one began from another, predicted structure, and needn't have the same arrangement of atoms.", "The formation energy is relative to fcc Pd (ferromagnetic in r²SCAN+rVV10, unlike the real metal; the moments lower that metal by about 10 meV per Pd atom), grey As and F₂ molecules."], "caution": "Some of these results are doubtful; see the notes after them.", "values": {"formation_energy_eV_per_atom": -2.09, "energy_above_hull_meV_per_atom": 46, "cohesive_energy_eV_per_atom": 3.5, "band_gap_eV": 0.99, "gap_is_direct": true, "least_direct_gap_eV": 0.99, "density_g_per_cm3": 4.21, "volume_Å3_per_atom": 12.73, "magnetic_order": "none", "dimensions_of_bonding": 1, "is_polar": false, "nearest_neighbours_Å": {"As–F": 1.68, "Pd–F": 2.0}, "neighbours": {"Pd": "6 F (2 at 2.00, 2 at 2.01 and 2 at 2.70 Å) [PdF₄ square; 2 more F at 3.03 Å]", "As": "6 F at 1.68 to 1.88 Å [AsF₆ octahedron, uneven bonds, angles 82 to 98°]", "F1 and F4": "1 As at 1.87 to 1.88 Å and 1 Pd at 2.00 to 2.01 Å (As–F–Pd 128 to 132°)", "F2, F3 and F5": "1 As at 1.68 to 1.70 Å", "F6": "1 As at 1.71 Å and 1 Pd at 2.70 Å (As–F–Pd 144°)"}, "lowest_mixture_of_other_formulas": [{"formula": "AsF5", "space_group": "P6_3/mmc", "share_of_atoms": 0.8, "formation_energy_eV_per_atom": -2.247, "structure_is_from": "the Materials Project"}, {"formula": "PdF2", "space_group": "Pa-3", "share_of_atoms": 0.2, "formation_energy_eV_per_atom": -1.429, "structure_is_from": "the Materials Project"}], "energy_above_that_mixture_meV_per_atom": -6}, "structure": {"cell": {"a": 5.056, "b": 5.065, "c": 8.264, "alpha": 86.21, "beta": 76.09, "gamma": 68.38}, "sites": [["Pd", "1a", 0, 0, 0], ["As", "2i", 0.4746, 0.7658, 0.2693], ["F", "2i", 0.2821, 0.2011, 0.9362], ["F", "2i", 0.238, 0.7152, 0.4391], ["F", "2i", 0.2898, 0.1808, 0.6335], ["F", "2i", 0.26, 0.7094, 0.1282], ["F", "2i", 0.2783, 0.1189, 0.2596], ["F", "2i", 0.3293, 0.59, 0.7641]], "relaxed_in": "r²SCAN+rVV10", "before_relaxation": {"source": "a guess, made by putting other elements into another crystal's structure, and relaxing or resizing it with learned potentials", "space_group": "P-1", "cell": {"a": 5.216, "b": 5.266, "c": 8.678, "alpha": 84.97, "beta": 77.06, "gamma": 66.27}, "sites": [["Pd", "1a", 0, 0, 0], ["As", "2i", 0.4972, 0.7692, 0.2578], ["F", "2i", 0.2476, 0.2153, 0.9326], ["F", "2i", 0.2529, 0.7385, 0.4142], ["F", "2i", 0.2778, 0.1954, 0.6403], ["F", "2i", 0.2893, 0.7276, 0.1158], ["F", "2i", 0.3174, 0.1178, 0.2385], ["F", "2i", 0.3208, 0.5818, 0.767]]}}, "notes_on_the_results": {"notes": ["DFT reaches this structure both by itself and after a learned potential has taken the relaxation's first steps. No distortion of lower symmetry was looked for, except any that an order of spins or orbitals brings, so the crystal may be unstable against one.", "Through its 6 F, Pd shares corners with 6 As. Through its 6 F, As shares corners with 3 Pd.", "The strongest bonds, judged by their lengths, form chains, and the shortest contact between those is Pd–F at 2.70 Å.", "The crystal lies 46 meV per atom above another structure of this formula, one from our own calculations in space group P-1 too, with much the same sites but 4% smaller in volume. That structure has a formation energy of −2.136 eV per atom and 12.2 Å³ per atom, and is listed with 15 atoms in its primitive cell. On its own mesh of k-points, that structure's gap is 2.4 eV in r²SCAN+rVV10 (a full calculation may find another magnetic order, and a gap that differs by about 1 eV).", "The PdF₂ in the mixture lies 18 meV per atom below its usual form, which is in space group P4_2/mnm (COD 2310524).", "No moments survive from a start with parallel spins.", "The band gap is direct, at the zone-boundary point k = (0.5, 0.5, 0). The valence bands are as high at the zone-boundary point k = (0.5, 0.5, 0.5), to within 0.01 eV. Here k is in the reciprocal axes of the conventional cell.", "In our tests on compounds of Rh, Ir, Pd, Pt or Au with oxygen or a halogen, so narrow a gap in r²SCAN+rVV10 was typically 45 to 65% narrower than HSE06's, which may itself be too wide."]}, "run_times": {"relaxation_and_ground_state": ["The learned potential PET-MAD, first guess at the structure, which DFT may not use (15 atoms): 13 s on 4 vCPUs (Intel Xeon).", "r²SCAN+rVV10 single point, 2 runs (15 atoms, spin-polarised): 10 s (48 k-points) and 16 s (60 k-points) on 16 vCPUs (AMD EPYC).", "r²SCAN+rVV10 relaxation, 3 runs (15 atoms): from 7 s (32 k-points, 7 steps) to 20 s (60 k-points, 11 steps) on 16 vCPUs (AMD EPYC), summing to 40 s.", "r²SCAN+rVV10 single point with band energies, 2 runs (15 atoms, 120 k-points): 10 s (bands at 47 k-points) and 21 s (bands at 359 k-points) on 16 vCPUs (AMD EPYC).", "Together these used 27 vCPU-minutes."]}}